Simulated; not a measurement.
{"series": "The ions of Zr(NEtMe)ₙ, in the gas", "what_changes": "the number of NEtMe ligands, n", "about": "These values are gathered from the members' own records, and the series may have further members that aren't given here. A pair of members is compared in the methods that have both. The methods disagree on it if two put it in opposite orders, each by more than any stated margin, and it's otherwise too close to tell if one is within that margin. Signs are counted likewise. A percentage is null where the mean size is within the margin. Agreement between methods doesn't show that they're right.", "quantities": [{"quantity": "the vertical ionisation energy, in eV", "methods_and_checks": ["Single points in PySCF, in a triple-zeta basis with diffuse functions (quadruple zeta for CCSD(T)), on ωB97X-D3(BJ) structures, with a shared spin–orbit shift and, unless the value is vertical, zero-point energy. A member may never have been made. The check that follows covers only the members that are marked as within it. On 24 measured vertical ionisation energies of transition metals' compounds (d⁰ and d¹⁰ halides and oxides, metallocenes and two carbonyls), ωB97M-V is off by a mean of 0.22 eV (2.3%), which passes the limit of 5% that was set beforehand, as do its trends."], "members": [{"member": "Zr(NEtMe)", "note": "The methods disagree on the spin of Zr(NEtMe): the quartet is lower in PBE0-D3(BJ) and r²SCAN-D4, by up to 0.09 eV. The relaxed Zr(NEtMe) is taken as the doublet in every method.", "ωB97M-V": 5.79, "PBE0-D3(BJ)": 5.54, "r²SCAN-D4": 5.5, "B2GP-PLYP-D3(BJ)": 5.65, "CCSD(T)": 5.89}, {"member": "Zr(NEtMe)2", "note": "The methods disagree on the spin of Zr(NEtMe)2: the triplet is lower in r²SCAN-D4, by up to 0.03 eV. The relaxed Zr(NEtMe)2 is taken as the singlet in every method. In ωB97M-V, Zr(NEtMe)2 is a mixture of spins (⟨S²⟩ is 0.55, against 0.00 for a pure singlet), and no energy is corrected for that.", "ωB97M-V": 5.54, "PBE0-D3(BJ)": 5.46, "r²SCAN-D4": 5.45, "B2GP-PLYP-D3(BJ)": 5.49}, {"member": "Zr(NEtMe)3", "ωB97M-V": 5.16, "PBE0-D3(BJ)": 5.13, "r²SCAN-D4": 5.11, "B2GP-PLYP-D3(BJ)": 5.04}, {"member": "Zr(NEtMe)4", "ωB97M-V": 7.36, "PBE0-D3(BJ)": 6.9, "r²SCAN-D4": 6.57, "B2GP-PLYP-D3(BJ)": 7.3}], "agreement": {"margin": 0.05, "all methods": {"on_each_member's_sign": {"agree": 4, "disagree": 0}, "on_each_pair's_order": {"agree": 5, "disagree": 0, "too_close_to_tell": 1}}, "PBE0-D3(BJ) against ωB97M-V": {"on_each_member's_sign": {"agree": 4, "disagree": 0}, "on_each_pair's_order": {"agree": 6, "disagree": 0}, "mean_difference": -0.205, "mean_absolute_difference_as_percent_of_the_mean_size": 3.4, "mean_absolute_difference_in_changes_between_members_as_percent_of_their_mean_size": 21.3}, "r²SCAN-D4 against ωB97M-V": {"on_each_member's_sign": {"agree": 4, "disagree": 0}, "on_each_pair's_order": {"agree": 5, "disagree": 0, "too_close_to_tell": 1}, "mean_difference": -0.305, "mean_absolute_difference_as_percent_of_the_mean_size": 5.1, "mean_absolute_difference_in_changes_between_members_as_percent_of_their_mean_size": 35.3}, "B2GP-PLYP-D3(BJ) against ωB97M-V": {"on_each_member's_sign": {"agree": 4, "disagree": 0}, "on_each_pair's_order": {"agree": 6, "disagree": 0}, "mean_difference": -0.0925, "mean_absolute_difference_as_percent_of_the_mean_size": 1.6, "mean_absolute_difference_in_changes_between_members_as_percent_of_their_mean_size": 4.8}}}, {"quantity": "the adiabatic ionisation energy, in eV", "methods_and_checks": ["Single points in PySCF, in a triple-zeta basis with diffuse functions (quadruple zeta for CCSD(T)), on ωB97X-D3(BJ) structures, with a shared spin–orbit shift and, unless the value is vertical, zero-point energy. A member may never have been made. Each ion has the lowest form that any start reached. Other isomers weren't searched for, and may lie lower. The check that follows covers only the members that are marked as within it. On 23 measured adiabatic ionisation energies of transition metals' compounds (small oxides, carbonyls, Cp compounds and three monofluorides), ωB97M-V is off by a mean of 0.22 eV (2.9%), which passes the limit of 5% that was set beforehand, as do its trends."], "members": [{"member": "Zr(NEtMe)", "note": "Zr(NEtMe)⁺ has 1 new Zr–C contact at a bonding distance (2.57 Å) and 1 new Zr–H contact at a bonding distance (2.24 Å). So this value isn't comparable with an intact ion's. The methods disagree on the spin of Zr(NEtMe): the quartet is lower in PBE0-D3(BJ) and r²SCAN-D4, by up to 0.09 eV. The relaxed Zr(NEtMe) is taken as the doublet in every method.", "ωB97M-V": 5.65, "PBE0-D3(BJ)": 5.39, "r²SCAN-D4": 5.38, "B2GP-PLYP-D3(BJ)": 5.55, "CCSD(T)": 5.78}, {"member": "Zr(NEtMe)2", "note": "Zr(NEtMe)2⁺ has 2 new Zr–C contacts at a bonding distance (2.63 Å). So this value isn't comparable with an intact ion's. The methods disagree on the spin of Zr(NEtMe)2: the triplet is lower in r²SCAN-D4, by up to 0.03 eV. The relaxed Zr(NEtMe)2 is taken as the singlet in every method. In ωB97M-V, Zr(NEtMe)2 is a mixture of spins (⟨S²⟩ is 0.55, against 0.00 for a pure singlet), and no energy is corrected for that.", "ωB97M-V": 5.06, "PBE0-D3(BJ)": 4.99, "r²SCAN-D4": 5.01, "B2GP-PLYP-D3(BJ)": 4.94}, {"member": "Zr(NEtMe)3", "note": "Zr(NEtMe)3⁺ has 2 new Zr–C contacts at a bonding distance (2.74 Å). So this value isn't comparable with an intact ion's.", "ωB97M-V": 4.74, "PBE0-D3(BJ)": 4.71, "r²SCAN-D4": 4.74, "B2GP-PLYP-D3(BJ)": 4.62}, {"member": "Zr(NEtMe)4", "ωB97M-V": 6.69, "PBE0-D3(BJ)": 6.49, "r²SCAN-D4": 6.38, "B2GP-PLYP-D3(BJ)": 6.63}], "agreement": {"margin": 0.05, "all methods": {"on_each_member's_sign": {"agree": 4, "disagree": 0}, "on_each_pair's_order": {"agree": 6, "disagree": 0}}, "PBE0-D3(BJ) against ωB97M-V": {"on_each_member's_sign": {"agree": 4, "disagree": 0}, "on_each_pair's_order": {"agree": 6, "disagree": 0}, "mean_difference": -0.14, "mean_absolute_difference_as_percent_of_the_mean_size": 2.5, "mean_absolute_difference_in_changes_between_members_as_percent_of_their_mean_size": 12.7}, "r²SCAN-D4 against ωB97M-V": {"on_each_member's_sign": {"agree": 4, "disagree": 0}, "on_each_pair's_order": {"agree": 6, "disagree": 0}, "mean_difference": -0.158, "mean_absolute_difference_as_percent_of_the_mean_size": 2.8, "mean_absolute_difference_in_changes_between_members_as_percent_of_their_mean_size": 17.9}, "B2GP-PLYP-D3(BJ) against ωB97M-V": {"on_each_member's_sign": {"agree": 4, "disagree": 0}, "on_each_pair's_order": {"agree": 6, "disagree": 0}, "mean_difference": -0.1, "mean_absolute_difference_as_percent_of_the_mean_size": 1.8, "mean_absolute_difference_in_changes_between_members_as_percent_of_their_mean_size": 3.1}}}, {"quantity": "the adiabatic electron affinity, in eV", "methods_and_checks": ["Single points in PySCF, in a triple-zeta basis with diffuse functions (quadruple zeta for CCSD(T)), on ωB97X-D3(BJ) structures, with a shared spin–orbit shift and, unless the value is vertical, zero-point energy. A member may never have been made. Each ion has the lowest form that any start reached. Other isomers weren't searched for, and may lie lower. The check that follows covers only the members that are marked as within it. On 36 measured adiabatic electron affinities of transition metals' compounds (mostly oxides and carbonyls, with only two halides), ωB97M-V is off by a mean of 0.20 eV (9.8%), which passes the limit of 12% that was set beforehand, as do its trends."], "members": [{"member": "Zr(NEtMe)", "note": "The methods disagree on the spin of Zr(NEtMe): the quartet is lower in PBE0-D3(BJ) and r²SCAN-D4, by up to 0.09 eV. The relaxed Zr(NEtMe) is taken as the doublet in every method. In the reference determinant of B2GP-PLYP-D3(BJ), Zr(NEtMe)⁻ is a mixture of spins (⟨S²⟩ is 2.21, against 2.00 for a pure triplet), which makes B2GP-PLYP-D3(BJ) less sure. Its own record has more doubts.", "ωB97M-V": 0.44, "PBE0-D3(BJ)": 0.55, "r²SCAN-D4": 0.61, "B2GP-PLYP-D3(BJ)": 0.33, "CCSD(T)": 0.42}, {"member": "Zr(NEtMe)2", "note": "The methods disagree on the spin of Zr(NEtMe)2: the triplet is lower in r²SCAN-D4, by up to 0.03 eV. The relaxed Zr(NEtMe)2 is taken as the singlet in every method. In ωB97M-V, Zr(NEtMe)2 is a mixture of spins (⟨S²⟩ is 0.55, against 0.00 for a pure singlet), and no energy is corrected for that. Its own record has more doubts.", "ωB97M-V": 0.36, "PBE0-D3(BJ)": 0.33, "r²SCAN-D4": 0.34, "B2GP-PLYP-D3(BJ)": 0.3}, {"member": "Zr(NEtMe)3", "note": "Zr(NEtMe)3⁻ holds its electron so weakly that more diffuse functions might bind it markedly more.", "ωB97M-V": 0.1, "PBE0-D3(BJ)": 0.07, "r²SCAN-D4": 0.08, "B2GP-PLYP-D3(BJ)": 0.21}, {"member": "Zr(NEtMe)4", "note": "In ωB97M-V the anion lies above the neutral and a free electron, so it's at best metastable. Zr(NEtMe)4⁻ holds its electron so weakly that more diffuse functions might bind it markedly more.", "ωB97M-V": -0.32, "PBE0-D3(BJ)": -0.3, "r²SCAN-D4": -0.23, "B2GP-PLYP-D3(BJ)": -0.5}], "agreement": {"margin": 0.05, "all methods": {"on_each_member's_sign": {"agree": 4, "disagree": 0}, "on_each_pair's_order": {"agree": 5, "disagree": 0, "too_close_to_tell": 1}}, "PBE0-D3(BJ) against ωB97M-V": {"on_each_member's_sign": {"agree": 4, "disagree": 0}, "on_each_pair's_order": {"agree": 6, "disagree": 0}, "mean_difference": 0.0175, "mean_absolute_difference_as_percent_of_the_mean_size": 15.6, "mean_absolute_difference_in_changes_between_members_as_percent_of_their_mean_size": 18.5}, "r²SCAN-D4 against ωB97M-V": {"on_each_member's_sign": {"agree": 4, "disagree": 0}, "on_each_pair's_order": {"agree": 6, "disagree": 0}, "mean_difference": 0.055, "mean_absolute_difference_as_percent_of_the_mean_size": 24.6, "mean_absolute_difference_in_changes_between_members_as_percent_of_their_mean_size": 26.8}, "B2GP-PLYP-D3(BJ) against ωB97M-V": {"on_each_member's_sign": {"agree": 4, "disagree": 0}, "on_each_pair's_order": {"agree": 5, "disagree": 0, "too_close_to_tell": 1}, "mean_difference": -0.06, "mean_absolute_difference_as_percent_of_the_mean_size": 37.7, "mean_absolute_difference_in_changes_between_members_as_percent_of_their_mean_size": 36.2}}}, {"quantity": "the peak of the total cross section for ionisation by electrons, in Å²", "methods_and_checks": ["The binary-encounter-Bethe (BEB) model, on PySCF's Hartree–Fock orbitals with its threshold moved to DFT's ionisation energy, or on G₀W₀'s levels from ωB97X-D3(BJ). Both have core potentials beyond Ne. On 1 measured peak cross section of a transition metal's compound, BEB on Hartree–Fock's levels is off by 0.30 Å² (2.0%), but that is too few to judge."], "members": [{"member": "Zr(NEtMe)", "note": "The methods disagree on the spin of Zr(NEtMe): the quartet is lower in PBE0-D3(BJ) and r²SCAN-D4, by up to 0.09 eV. The relaxed Zr(NEtMe) is taken as the doublet in every method.", "BEB on Hartree–Fock's levels": 16.3, "BEB on G₀W₀'s levels": 18.9}, {"member": "Zr(NEtMe)2", "note": "The methods disagree on the spin of Zr(NEtMe)2: the triplet is lower in r²SCAN-D4, by up to 0.03 eV. The relaxed Zr(NEtMe)2 is taken as the singlet in every method. In ωB97M-V, Zr(NEtMe)2 is a mixture of spins (⟨S²⟩ is 0.55, against 0.00 for a pure singlet), and no energy is corrected for that.", "BEB on Hartree–Fock's levels": 26.2, "BEB on G₀W₀'s levels": 30.4}, {"member": "Zr(NEtMe)3", "BEB on Hartree–Fock's levels": 36.1, "BEB on G₀W₀'s levels": 41.8}, {"member": "Zr(NEtMe)4", "BEB on Hartree–Fock's levels": 46.1, "BEB on G₀W₀'s levels": 53.2}], "agreement": {"BEB on G₀W₀'s levels against BEB on Hartree–Fock's levels": {"on_each_member's_sign": {"agree": 4, "disagree": 0}, "on_each_pair's_order": {"agree": 6, "disagree": 0}, "mean_difference": 4.9, "mean_absolute_difference_as_percent_of_the_mean_size": 15.7, "mean_absolute_difference_in_changes_between_members_as_percent_of_their_mean_size": 15.1}}}, {"quantity": "the mean static electronic polarisability, in Å³", "methods_and_checks": ["ωB97M-V without its VV10 term, in PySCF, with all electrons in x2c-TZVPPall and diffuse functions. The polarisability is the electronic part alone, from the dipole in small static fields. The check that follows covers only the members that are marked as within it. On 16 measured polarisabilities (of hydrides, halides, three metallocenes and OsO4), ωB97M-V is off by a mean of 0.31 Å³ (3.6%), which passes the limit of 6% that was set beforehand, as do its trends."], "members": [{"member": "Zr(NEtMe)", "note": "The methods disagree on the spin of Zr(NEtMe): the quartet is lower in PBE0-D3(BJ) and r²SCAN-D4, by up to 0.09 eV. The relaxed Zr(NEtMe) is taken as the doublet in every method.", "ωB97M-V": 24.4}, {"member": "Zr(NEtMe)2", "note": "The methods disagree on the spin of Zr(NEtMe)2: the triplet is lower in r²SCAN-D4, by up to 0.03 eV. The relaxed Zr(NEtMe)2 is taken as the singlet in every method. In ωB97M-V, Zr(NEtMe)2 is a mixture of spins (⟨S²⟩ is 0.55, against 0.00 for a pure singlet), and no energy is corrected for that.", "ωB97M-V": 26.6}, {"member": "Zr(NEtMe)3", "ωB97M-V": 29.6}, {"member": "Zr(NEtMe)4", "ωB97M-V": 34.6}]}]}